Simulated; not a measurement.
{"formula": "Sr2RhTaO6", "space_group": "I4/m", "property": "point defect", "of": {"defect": "Ta vacancy"}, "method": {"name": "DD-RSH-CAM supercell at one k-point, with the atoms held where r²SCAN left them after a search in PBEsol, and corrected for its size", "program": "VASP 6.6.1, with our DFT code for the band gap and the permittivities, and pydefect 0.10.1 for the correction"}, "notes": ["Charges from +1 to −5 were calculated, in a supercell of 60 atoms whose images lie 9.7 Å apart. There, at one mean-value k-point, away from Γ, VASP relaxed 42 defect structures with PBEsol, and then, with r²SCAN, the best at each charge that the defect held. A relaxation stops, often at its first step in the second functional, once it is predicted to gain under 4 meV more in the first or 8 meV in the second, and that gain is counted. One that runs out of steps may have up to 50 meV left. The size correction (after Kumagai and Oba) uses a static permittivity of 18 to 21 by axis.", "The remaining notes are on the crystal's structure and ground state.", "In our tests on compounds of Rh, Ir, Pd, Pt or Au with oxygen or a halogen, the gap in r²SCAN was typically 30 to 50% narrower than HSE06's, which may itself be too wide."], "caution": "Some of these results are doubtful; see the notes after them.", "values": {"host_band_gap_eV": 4.22, "stable_charges": null, "transition_levels": [{"charges": "0/-1", "above_valence_band_eV": null, "below_conduction_band_eV": null}, {"charges": "-1/-2", "above_valence_band_eV": null, "below_conduction_band_eV": null}, {"charges": "-2/-3", "above_valence_band_eV": null, "below_conduction_band_eV": null}, {"charges": "-3/-4", "above_valence_band_eV": null, "below_conduction_band_eV": null}, {"charges": "-4/-5", "above_valence_band_eV": 1.91, "below_conduction_band_eV": 2.31}]}, "structure": {"cell": {"a": 5.593, "c": 8.001}, "sites": [["Sr", "4d", 0, 0.5, 0.25], ["Rh", "2a", 0, 0, 0], ["Ta", "2b", 0, 0, 0.5], ["O", "4e", 0, 0, 0.2534], ["O", "8h", 0.2157, 0.2913, 0]], "relaxed_in": "r²SCAN", "starting_structure": "a calculated one, made by putting other elements into a structure from the Materials Project or the Crystallography Open Database and relaxing it with the learned potential PET-OMat"}, "ground_state": {"method": "r²SCAN", "program": "our DFT code", "energy_above_hull_meV_per_atom": 0, "magnetic_order": "none"}, "notes_on_the_results": {"notes": ["VASP then ran DD-RSH-CAM on three of the defect's structures and on the perfect cell, with the atoms held. Those are the states that were stable in r²SCAN or might become so, and the hybrid hasn't tested any other charge. The valence-band top is the perfect cell's highest level, moved by r²SCAN's step from its k-point to the true top, and the gap of 4.2 eV is DD-RSH-CAM's by our DFT code. These values leave out spin–orbit coupling, which narrows the ground state's gap by 0.04 eV. DD-RSH-CAM's share of exact exchange falls from 100% at short range to 18% at long range, which is the inverse of the crystal's electronic permittivity, and is half way between at 0.3 Å. Where a band edge is made of d levels whose shell isn't full, DD-RSH-CAM's gap can be far too wide: by 1 to 3 eV in the monoxides from MnO to NiO (Liu et al., 2020, J. Phys.: Condens. Matter 32, 015502). In our tests it is 0.7 eV too wide in TiO₂, whose shell is empty, and in LiCoO₂, whose cobalt has no moment, it is 6.5 eV where HSE06 gives 4.2.", "As the Fermi level rises through the gap, the defect's charge seems to go from 0 to −1, then −2, then −3, then −4, then −5. (0/−1) isn't settled: at a charge of 0, a further hole may well be held like the one before it, but this method can't show by how much. (−1/−2) isn't settled: at a charge of −1, a further hole may well be held like the one before it, but this method can't show by how much. (−2/−3) isn't settled: at a charge of −2, a further hole may well be held like the one before it, but this method can't show by how much. (−3/−4) isn't settled: at a charge of −3, a further hole may well be held like the one before it, but this method can't show by how much. (−4/−5) lies 1.91 eV above the valence-band top and 2.31 eV below the conduction-band bottom. It isn't known whether the defect can turn positive.", "Counting from the valence-band top, the study from r²SCAN's energies, in HSE06's gap of 3.0 eV, has (0/−1) not settled; (−1/−2) not settled; (−2/−3) not settled; (−3/−4) not settled; (−4/−5) at 1.62 eV. That puts (−4/−5) 1.40 eV below HSE06's conduction-band bottom. That study's energy at a charge of −4 isn't plain r²SCAN's, whose self-interaction tends to spread a carrier. The trapped hole's energy is taken from its orbital, as calculated in the same structure without that carrier. Not all of that study's levels are settled.", "At a charge of −5, its 6 nearest O (at first 1.97 Å away) move about 0.1 Å outwards. At a charge of −4, with one unpaired electron and 81% of the atoms' spin on one Rh and one O, its 6 nearest O (at first 1.97 Å away) move about 0.1 Å outwards.", "At a charge of −4, DD-RSH-CAM leaves a force of 1.7 eV/Å, net of any in the perfect cell, on an atom, so that state might gain up to some tenths of an eV by relaxing. With self-interaction taken out, the study in r²SCAN traps a hole 1.62 eV from the valence-band top, at a charge of −4. Methods can differ by half an eV or more on such a carrier, even on one structure.", "At a charge of −3 or above, the vacancy's holes can bond the anions around it in many ways. So further starting structures brought those anions together, or moved one towards the empty site. The most promising new structures, if any, were also relaxed in r²SCAN, and count where it finds them clearly lower. A still lower one isn't ruled out. At a charge of −5 the correction for the cell's size is 3.7 eV. It takes the charge as a point, and hasn't been tested here at so high a charge, so what rests on that state is less sure than usual.", "The study in r²SCAN has these doubts, which the hybrid hasn't tested. With the Fermi level at the valence-band top, Rh on Ta's site and a distant vacancy of Rh together cost 2.2 eV less, so there this vacancy may turn into such a pair.", "Another form of this crystal is 1 meV per atom lower, so this one may be unstable to a distortion that this supercell can't hold."], "on_the_method": {"known_error": "This sort of defect wasn't checked systematically, but donors' levels deeper than 0.1 eV were 0.4 eV from measured ones on average, and anion vacancies' 0.2 eV."}}, "run_times": {"this_property": ["Our DFT code, r²SCAN DFPT permittivity and Born charges with their ground state (10 atoms, 5×5×5 k-mesh, further k-points of its own for the field's response): 17 s on 16 vCPUs (AMD EPYC).", "Our DFT code, RPA@r²SCAN dielectric matrix at one q-point with its ground state (10 atoms, 4 k-points, 1,123 empty bands, 150 eV screening cutoff): 13 s on 16 vCPUs (AMD EPYC).", "Our DFT code, DD-RSH-CAM single point (10 atoms, 4×4×4 k-mesh): 20 s on 16 vCPUs (AMD EPYC).", "Our DFT code, DD-RSH-CAM's screened stand-in single point with band energies (10 atoms, 4×4×4 k-mesh, bands at 3 k-points): 25 s on 16 vCPUs (AMD EPYC).", "Our DFT code, HSE06 single point with band energies (10 atoms, 4×4×4 k-mesh, bands at 3 k-points): 24 s on 16 vCPUs (AMD EPYC).", "Our DFT code, r²SCAN single point with band energies (10 atoms, 6×6×6 k-mesh, bands at 4 k-points): 12 s on 4 vCPUs (AMD EPYC).", "Our DFT code, r²SCAN DFPT Γ-point phonons, permittivity and Born charges with their ground state (10 atoms, 5×5×5 k-mesh, further k-points of its own for the field's response): 26 s on 16 vCPUs (AMD EPYC).", "pydefect, finite-size charge corrections, 57 runs: 2 to 3 s each on 4 vCPUs, summing to 2.1 min.", "Its runs, timed or not, include those on the perfect crystal, and the semilocal search for the defect's structures."]}}